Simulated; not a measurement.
{"formula": "ScRhInAl4", "space_group": "P4/mmm", "property": "Bader charges", "method": {"name": "r²SCAN, with Bader's analysis of the density", "program": "our DFT code", "known_error": "In our tests on over 100 crystals, our DFT code's and VASP's mean charges of an element differed by 0.01 e in the median, and by about 0.3 e at most, in perchlorates, where our DFT code's match a calculation with all the electrons."}, "notes": ["A Bader charge is not an oxidation state: in a salt it's usually smaller, and in an alloy it also counts how the atoms share the space.", "Our own script averages the atoms' charges, and gives any maximum of the density on a bond between two like atoms of a non-metal or metalloid to those atoms.", "Electrons between the atoms, as in an electride, count as an atom's unless the density has a maximum there."], "structure": {"cell": {"a": 4.271, "c": 6.812}, "sites": [["Sc", "1a", 0, 0, 0], ["Rh", "1b", 0, 0, 0.5], ["In", "1c", 0.5, 0.5, 0], ["Al", "4i", 0, 0.5, 0.3042]], "relaxed_in": "r²SCAN", "starting_structure": "a calculated one from the Open Quantum Materials Database"}, "values": {"mean_charges_e": {"Sc": 1.36, "Rh": -4.42, "In": -1.18, "Al": 1.06}, "mean_basin_volumes_Å3": {"Sc": 11.8, "Rh": 36.9, "In": 27.0, "Al": 12.2}}, "ground_state": {"method": "r²SCAN", "program": "our DFT code", "energy_above_hull_meV_per_atom": 30, "magnetic_order": "none"}, "run_times": {"this_property": ["Our DFT code, r²SCAN single point with Bader charges (7 atoms, 640 k-points): 30 s on 4 vCPUs (Intel Xeon)."]}}